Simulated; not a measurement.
{"formula": "FeAsP", "space_group": "Pmn2_1", "property": "lattice thermal conductivity", "of": {"temperature_K": 600}, "method": {"name": "the phonons' Boltzmann equation with three-phonon, four-phonon and isotope scattering, and wave-like tunnelling between branches, on forces from r²SCAN", "program": "The DFT code, phono3py 4.13 and FourPhonon 1.3, with our own scripts for the force constants", "known_error": "In our test of r²SCAN near 300 K on 44 crystals that are bonded in three dimensions, it lay typically 13% above single crystals' measured values and 50% above polycrystals', and one in ten was off by a factor of 2."}, "notes": ["As and P are ordered here on sites with like surroundings, over which a real sample may mix them at random. The conductivity is the ordered model's. Scattering by disorder is left out, so the disordered alloy's may be several times lower, above all where it mixes unlike masses.", "The conductivity is a mean over directions, for the perfect lattice as it is at 0 K, whether or not that survives to this temperature.", "The force constants were fitted to the forces in 244 randomly displaced supercells, with Born charges found by perturbation theory with r²SCAN.", "The strongest bonds set the cubic forces' share, which says little of a loosely held atom.", "The carriers' medians are weighted by the heat that each mode carries, and that of the free path needn't be the product of the other two. These medians follow whichever modes still carry the heat, so more scattering can raise them.", "Branches are counted from the lowest at each wavevector.", "The phonons' mesh has 2,079 wavevectors, and a listed mode's share of the heat is that of all its equivalent wavevectors together. The modes nearest Γ also stand for the longer waves that the mesh misses, so their shares, and those of the lowest frequencies, depend on the mesh.", "Tunnelling between branches is in the conductivity, and is left out of the shares of the heat and of the medians.", "The grains' walls are taken to scatter every phonon. The values by axis within one grain include tunnelling.", "Wavevectors q are in the reciprocal axes of the conventional cell.", "The remaining notes are on the crystal's structure and ground state.", "r²SCAN puts the magnetic metals Cr, Fe and Co too low in energy beside many of their compounds, so one that has been made can seem unstable, most of all where that element is among its competing phases."], "values": {"conductivity_W_per_m_K": 19, "conductivity_by_axis_W_per_m_K": {"a": 23, "b": 16, "c": 18}, "isotopically_pure_conductivity_W_per_m_K": 19, "conductivity_in_100_nm_grains_W_per_m_K": 14, "conductivity_by_axis_within_one_100_nm_grain_W_per_m_K": {"a": 17, "b": 11, "c": 13}, "frequency_below_which_heat_is_carried_in_100_nm_grains_cm-1": {"50%": 156, "90%": 295}, "percent_of_heat_by_the_lowest_three_branches_in_100_nm_grains": 56, "lattice_thermal_diffusivity_mm2_per_s": 6.6, "isochoric_heat_capacity_MJ_per_m3_K": 2.89, "heat_carriers": {"median_free_path_nm": 27, "median_speed_km_per_s": 3.4, "median_lifetime_ps": 7.7, "percent_of_heat_capacity_that_carries_half_the_heat": 3.4}, "frequency_below_which_heat_is_carried_cm-1": {"50%": 134, "90%": 273}, "percent_of_heat_by_frequency_cm-1": {"0 to 50": 14, "50 to 100": 20, "100 to 150": 24, "150 to 200": 16, "200 to 250": 11, "250 to 300": 8, "300 to 350": 4, "over 350": 3}, "percent_of_heat_by_branch": {"1": 25, "2": 18, "3": 23, "4": 7, "5": 3, "6": 2, "7 to 18": 21}, "modes_that_carry_the_most_heat": [{"branch": 1, "at": "q = (1/21, 0, 0)", "equivalent_wavevectors": 2, "frequency_cm-1": 22, "speed_km_per_s": 3.9, "lifetime_ps": 280, "percent_of_heat": 1.9}, {"branch": 3, "at": "q = (0, 1/11, 0)", "equivalent_wavevectors": 2, "frequency_cm-1": 45, "speed_km_per_s": 7.4, "lifetime_ps": 67, "percent_of_heat": 1.8}, {"branch": 1, "at": "q = (0, 0, 1/9)", "equivalent_wavevectors": 2, "frequency_cm-1": 25, "speed_km_per_s": 3.8, "lifetime_ps": 190, "percent_of_heat": 1.5}, {"branch": 1, "at": "q = (1/21, 1/11, 1/9)", "equivalent_wavevectors": 8, "frequency_cm-1": 44, "speed_km_per_s": 4.1, "lifetime_ps": 49, "percent_of_heat": 1.3}, {"branch": 3, "at": "q = (1/21, 0, 0)", "equivalent_wavevectors": 2, "frequency_cm-1": 38, "speed_km_per_s": 6.6, "lifetime_ps": 58, "percent_of_heat": 1.1}, {"branch": 3, "at": "q = (1/21, 0, 1/9)", "equivalent_wavevectors": 4, "frequency_cm-1": 59, "speed_km_per_s": 7.0, "lifetime_ps": 26, "percent_of_heat": 1.1}, {"branch": 3, "at": "q = (1/21, 1/11, 1/9)", "equivalent_wavevectors": 8, "frequency_cm-1": 78, "speed_km_per_s": 7.3, "lifetime_ps": 14, "percent_of_heat": 1.1}, {"branch": 1, "at": "q = (1/21, 1/11, 0)", "equivalent_wavevectors": 4, "frequency_cm-1": 34, "speed_km_per_s": 4.1, "lifetime_ps": 76, "percent_of_heat": 1.1}], "heat_capacity_weighted_anharmonic_linewidth_percent_of_frequency": 0.6, "cubic_forces_at_classical_thermal_displacements_percent_of_harmonic": 16, "four_phonon_percent_of_heat_carrying_phonons_scattering": 8, "tunnelling_percent_of_conductivity": 1}, "structure": {"cell": {"a": 2.797, "b": 5.095, "c": 5.797}, "sites": [["Fe", "2a", 0, 0.2327, 0], ["As", "2a", 0, 0.4207, 0.3725], ["P", "2a", 0, 0.0697, 0.6404]], "relaxed_in": "r²SCAN", "starting_structure": "a calculated one from the Alexandria database"}, "ground_state": {"method": "r²SCAN", "program": "dft", "energy_above_hull_meV_per_atom": 31, "magnetic_order": "none"}, "notes_on_the_results": {"notes": ["The conductivity would be 13% higher without four-phonon scattering, and 5% lower in the relaxation-time approximation.", "Our own correction for the longest sound waves, which phono3py's mesh samples poorly, gives 7% of the conductivity.", "By the fitted force constants, the lowest optical mode at Γ is 141 cm⁻¹, moving the atoms mostly along a, with 98% of its kinetic energy on As; and the lowest mode of the waves that double the cell, at q = (0, 0, 1/2), is 103 cm⁻¹, moving the atoms mostly along a, with 69% of its kinetic energy on As, 20% on Fe and 11% on P. A mode can be low because its atoms are heavy, so these shares needn't show which atom is held most loosely.", "A separate calculation of its harmonic spectrum, by frozen waves, found no imaginary mode at its own wavevectors.", "The remaining notes are on the crystal's structure and ground state.", "At its size, the gap in r²SCAN is typically 20 to 40% too narrow, by our tests, and can be under half the real one."]}, "run_times": {"this_property": ["Drawing of randomly displaced supercells: 2 s on 4 vCPUs (AMD EPYC).", "r²SCAN single point, 12 runs (30 atoms): from 11 s to 26 s (both of those: 24 k-points) on 16 vCPUs (Intel Xeon), summing to 3.0 min.", "r²SCAN single point, 236 runs: from 9 s (18 atoms, 24 k-points) to 61 s (30 atoms, 18 k-points) on 4 vCPUs (Intel Xeon), summing to 1.8 h.", "r²SCAN DFPT permittivity and Born charges with their ground state (6 atoms, 480 k-points, further k-points of its own for the field's response): 39 s on 16 vCPUs (Intel Xeon).", "phono3py and FourPhonon, phonon Boltzmann transport with three-phonon scattering and randomly sampled four-phonon processes, after a fit of force constants to given forces (6 atoms, 2,079 three-phonon q-points): 4.5 min on 16 vCPUs (AMD EPYC).", "Together these used 9.4 vCPU-hours."]}}